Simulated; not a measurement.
{"formula": "NpNCl", "space_group": "R-3m", "property": "magnetic ground state among collinear orders", "method": {"name": "r²SCAN+rVV10", "program": "dft", "known_error": "On compounds of Ce, Yb and the actinides in our tests, it told rightly whether a magnet has a net moment or is an antiferromagnet in 29 of 41, and gave moments to 30 of 43 that have no magnetic order."}, "notes": ["The moments are spins alone, and a site's is that within a sphere whose radius is about 0.4 of its atom's shortest bond.", "A partly filled 5f shell has several states in r²SCAN, and a calculation can end in one that is up to 0.1 eV per atom above the lowest, with another gap and another ranking of the magnetic orders.", "The moments on neptunium are the spins alone, without the orbital moment, which opposes the spin and is usually as large or larger. The real moments on neptunium, and their order, may be quite different, or they may vanish.", "r²SCAN puts the filled 5f levels of neptunium too high and the empty ones too low, so the real gap may be much wider than r²SCAN's, as it was by 1.5 to 2 eV in our tests of three dioxides."], "caution": "Some of these results are doubtful; see the notes after them.", "values": {"magnetic_order": "ferromagnetic", "kind_of_order_is_decided_in_this_method": false, "net_moment_μB_per_formula_unit": 3.0, "magnetisation_T": 0.59, "site_moments_μB": {"Np": 2.62, "N": -0.18}, "list_of_orders": null}, "structure": {"cell": {"a": 3.811, "c": 28.299}, "sites": [["Np", "6c", 0, 0, 0.2169], ["N", "6c", 0, 0, 0.1365], ["Cl", "6c", 0, 0, 0.385]], "relaxed_in": "r²SCAN+rVV10", "starting_structure": "a calculated one from the Open Quantum Materials Database"}, "ground_state": {"method": "r²SCAN+rVV10", "program": "dft", "energy_above_hull_meV_per_atom": null}, "notes_on_the_results": {"notes": ["The magnetic order is undecided, since the lowest states are too close to rank with confidence. One of them has opposed spins and no net moment, and the values are for another.", "This is the lowest state found from ten collinear starts. With the full k-points, and relaxed only where that promised a gain, the best other state lies within 0.1 meV per Np of it.", "The runs that ranked the magnetic orders may have filled the f orbitals differently, so the energies of the first, rougher runs aren't listed.", "The f electrons can settle in several states here, and a plain start needn't reach the lowest. So after a first relaxation and search of the magnetic orders, the DFT code searched for it, on coarse settings and with no symmetry imposed. The r²SCAN+rVV10 structure and order were then found again, starting from that search's orbitals, which may have less symmetry than the structure that is given. A lower state may still exist, as in a larger cell. The starts and orders that this record tells of are the second search's. Each search of the orbitals was also tried with a negligible U, of 10⁻⁶ eV, which can change where it ends. The crystal isn't compared with competing phases, since their orbitals weren't searched in that way. Even so, it lies at least about 40 meV per atom above another structure of this formula, one built by analogy with a form of UNCl. The ground state wasn't run with spin–orbit coupling, since such a run can't be started from chosen orbitals here."]}}